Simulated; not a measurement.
{"formula": "Mn(NH3)2F2", "space_group": "C2/m", "property": "effective masses", "method": {"name": "r²SCAN+U+rVV10 without spin–orbit coupling or phonons, as the bare bands' conductivity masses, averaged over each edge's carriers at 300 K", "program": "The DFT code and BoltzTraP2 26.3.1"}, "notes": ["A carrier's mass is the harmonic mean over directions.", "The distance to the next band is the least at one k-point, among the states within 0.1 eV of the edge.", "The moments are held in their order, which a real crystal may have lost at 300 K. Another order, even of nearly the same energy, can halve or double a heavy mass.", "Values are capped at 50 mₑ. A heavier mass is only rough, and the interpolation's noise can make it far too light.", "These masses can depend strongly on the U, and with the same U two codes differed by a quarter in one of our tests. Real carriers in such a crystal may hop as small polarons, which are left out.", "The remaining notes are on the crystal's structure and ground state.", "In our tests on oxides of divalent Mn or Ni, the gap in r²SCAN with a U was mostly too narrow, by up to 1.8 eV.", "r²SCAN+U+rVV10 can choose the wrong magnetic order, or give one to a crystal that really has none."], "caution": "Some of these results are doubtful; see the notes after them.", "values": {"electron_mass_mₑ": 0.52, "electron_masses_by_direction_mₑ": {"at 7° from [10−1]": 0.48, "at 29° from the normal to the ab plane": 0.53, "along b": 0.56}, "electron_density_of_states_mass_mₑ": 0.51, "effective_density_of_conduction_states_at_300_K_per_cm3": 9.2e+18, "distance_to_the_next_conduction_band_of_its_spin_eV": 1.29, "hole_mass_mₑ": 3.5, "hole_masses_by_direction_mₑ": {"at 9° from a": 1.4, "at 9° from the normal to the ab plane": 6.5, "along b": "over 50"}, "hole_density_of_states_mass_mₑ": 6.5, "effective_density_of_valence_states_at_300_K_per_cm3": 4.2e+20, "distance_to_the_next_valence_band_of_its_spin_eV": 0.96}, "structure": {"cell": {"a": 7.787, "b": 7.002, "c": 3.332, "beta": 99.67}, "sites": [["Mn", "2a", 0, 0, 0], ["N", "4i", 0.289, 0, 0.0699], ["H", "4i", 0.316, 0, 0.7826], ["H", "8j", 0.1479, 0.3831, 0.7912], ["F", "4h", 0, 0.1979, 0.5]], "relaxed_in": "r²SCAN+U+rVV10 (U = 1.7 eV on Mn)", "starting_structure": "a guess, made by putting other elements into another crystal's structure, and relaxing or resizing it with learned potentials"}, "ground_state": {"method": "r²SCAN+U+rVV10", "program": "dft", "energy_above_hull_meV_per_atom": 0, "magnetic_order": "antiferromagnetic"}, "notes_on_the_results": {"notes": ["Holes: 1.41 mₑ at 9° from a, 6.52 at 9° from the normal to the ab plane and 3200 along b, with a harmonic mean of 3.48. Their density-of-states mass, with all bands and valleys, is 6.51 mₑ. At the edge's own wavevector, the next band of its spin lies 1.17 eV lower. Among the states within 0.1 eV of the edge, that vertical distance falls to about 0.96 eV.", "The magnetic cell is twice as large as the crystal's primitive cell. That folds the bands, so the next band can be the same one, brought from another wavevector."], "on_the_method": {"known_error": "We have no test on magnets or on bands as narrow as its holes', whose masses depend strongly on the functional and the U, and whose real carriers often hop as small polarons."}}, "run_times": {"this_property": ["r²SCAN+U+rVV10 single point with band energies, 5 runs (22 atoms, 216 k-points, spin-polarised): from 11 s (bands at 137 k-points) to 38 s (bands at 320 k-points) on 16 vCPUs, summing to 1.7 min.", "BoltzTraP2, band interpolation and Boltzmann transport (22 atoms, 4 bands, 501 irreducible k-points): 6 s on 4 vCPUs (AMD EPYC).", "Together these used 28 vCPU-minutes."]}}